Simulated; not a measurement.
{"formula": "BaZn3Sn3", "space_group": "R-3m", "property": "electric field gradients and quadrupole couplings", "method": {"name": "r²SCAN", "program": "dft", "known_error": "In our tests on 74 crystals, 83 quadrupole couplings of various elements lay typically 10% from the measured ones, and within 25% four times in five, though small ones can be far off."}, "notes": ["The gradients are for atoms at rest. Vzz is the tensor's principal value of largest size. A coupling is the size of eQVzz/h, for the isotope's tabulated quadrupole moment Q (Stone, IAEA, INDC(NDS)-0833, 2021).", "Spin–orbit coupling is left out, which can move the gradients at and beside Sn. In our tests it moved some heavy elements' by next to nothing, and Bi's in Bi₂Se₃ by over half.", "The remaining notes are on the crystal's structure and ground state.", "r²SCAN puts grey tin, the reference for Sn, about 0.1 eV per atom too far below white tin, the metal (against the real difference in Mehl et al., arXiv:2010.07168). So a metal's formation energy can be about 0.1 eV too high for each Sn atom, as our fit to measured intermetallics also finds, with a wide scatter. That changes its energy above the hull only where elemental Sn is a competing phase."], "caution": "Some of these results are doubtful; see the notes after them.", "structure": {"cell": {"a": 6.792, "c": 27.568}, "sites": [["Ba", "6c", 0, 0, 0.1997], ["Zn", "18h", 0.1258, 0.8742, 0.6837], ["Sn", "18h", 0.1552, 0.8448, 0.0821]], "relaxed_in": "r²SCAN", "starting_structure": "a calculated one from the Alexandria database"}, "values": {"sites": {"Ba": {"Vzz_1e21_V_per_m2": -4.52, "asymmetry": 0.0, "isotope": "137Ba", "quadrupole_coupling_size_MHz": 25.8, "highest_NQR_line_MHz": 12.9}, "Zn": {"Vzz_1e21_V_per_m2": -3.54, "asymmetry": 0.65, "Vzz_axis": "at 32° to its shortest bond (to Zn)", "isotope": "67Zn", "quadrupole_coupling_size_MHz": 10.5, "highest_NQR_line_MHz": 2.93}, "Sn": {"Vzz_1e21_V_per_m2": -15.6, "asymmetry": 0.96}}}, "ground_state": {"method": "r²SCAN", "program": "dft", "energy_above_hull_meV_per_atom": 125, "magnetic_order": "none"}, "notes_on_the_results": {"notes": ["At Ba and Sn, a coarser mesh of k-points may change the gradient by up to a quarter, or by 0.04 × 10²¹ V/m² where it is small.", "Where the asymmetry is near 1, Vzz's sign and axis say little.", "The remaining notes are on the crystal's structure and ground state.", "The crystal's relaxation began in space group R-3 with 14 atoms in the primitive cell, and ended within 0.03 Å of the higher symmetry of space group R-3m."]}, "run_times": {"this_property": ["r²SCAN single point with electric field gradients, 2 runs (14 atoms): 10 s (256 k-points) and 33 s (675 k-points) on 16 vCPUs."]}}